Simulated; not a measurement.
{"formula": "Cs3Na3PbBr8", "space_group": "R-3m", "property": "band gap", "method": {"name": "HSE06, without phonons or spin–orbit coupling, but for the values that name the coupling", "program": "dft", "known_error": "In our tests on ten halides of Tl or Pb, HSE06 without spin–orbit coupling missed the measured gap by 0.3 eV on average, either way."}, "notes": ["HSE06's band edges were sought on its k-mesh, at points where the ground state's bands lie at or near their edges, and where its own levels pointed to a narrower gap. So a place that symmetry doesn't fix is usually taken from those bands, and is only rough.", "The change that spin–orbit coupling makes to the gap is from HSE06 made self-consistent with it.", "In our tests on five halides of Tl or Pb, HSE06's gap with the coupling was 0.4 to 1.0 eV narrower than the measured one.", "Coordinates of k are in the reciprocal axes of the conventional cell."], "values": {"band_gap_eV": 4.42, "gap_type": "indirect", "valence_top_at": "near k = (0.35, 0.35, 0)", "conduction_bottom_at": "zone-boundary point k = (0, 0, 1.5)", "least_direct_gap_eV": 4.79, "least_direct_gap_at": "zone-boundary point k = (0, 0, 1.5)", "band_gap_with_spin_orbit_eV": 3.92, "least_direct_gap_with_spin_orbit_eV": 4.17}, "structure": {"cell": {"a": 8.78, "c": 24.627}, "sites": [["Cs", "9d", 0.5, 0, 0.5], ["Na", "9e", 0.5, 0, 0], ["Pb", "3a", 0, 0, 0], ["Br", "6c", 0, 0, 0.2679], ["Br", "18h", 0.1684, 0.8316, 0.0665]], "relaxed_in": "r²SCAN+rVV10", "starting_structure": "a calculated one from the Alexandria database"}, "ground_state": {"method": "r²SCAN+rVV10", "program": "dft", "energy_above_hull_meV_per_atom": 54, "band_gap_eV": 3.91, "band_gap_with_spin_orbit_eV": 3.42, "magnetic_order": "none"}, "run_times": {"this_property": ["HSE06 single point with band energies, 2 runs (15 atoms): 19 s (16 k-points, bands at 3 k-points) and 30 s (2×2×2 k-mesh, bands at 2 k-points) on 16 vCPUs.", "HSE06+SOC single point with band energies (15 atoms, 2×2×2 k-mesh, bands at 2 k-points): 2.0 min on 32 vCPUs (Intel Xeon).", "Together these used 79 vCPU-minutes."]}}